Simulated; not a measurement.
{"formula": "Y5BiP6", "space_group": "C2/m", "property": "band gap under pressure", "method": {"name": "r²SCAN, from cells of slightly less and more volume with the shape and atoms relaxed, at 0 K", "program": "dft", "known_error": "In our tests of r²SCAN on nine mostly stiff crystals without moments, the gap's dE/d ln V was on average 1.0 eV from the measured one and its dE/dP 7 meV per GPa, though a soft crystal's error per GPa can be many times that."}, "notes": ["The remaining notes are on the crystal's structure and ground state.", "Without spin–orbit coupling, the gap in r²SCAN of a compound of Pb, Bi or Po can be far wider than the real one, as it is in PbTe and Bi₂Te₃."], "caution": "Some of these results are doubtful; see the notes after them.", "values": {"gap_slope_with_pressure_meV_per_GPa": null, "gap_slope_with_log_volume_eV": null, "least_direct_gap_slope_with_log_volume_eV": null, "hydrostatic_bulk_modulus_GPa": 88.2}, "structure": {"cell": {"a": 7.006, "b": 12.138, "c": 7.002, "beta": 109.48}, "sites": [["Y", "2a", 0, 0, 0], ["Y", "4g", 0, 0.3345, 0], ["Y", "4h", 0, 0.1674, 0.5], ["Bi", "2d", 0, 0.5, 0.5], ["P", "4i", 0.246, 0, 0.7542], ["P", "8j", 0.2465, 0.1693, 0.2475]], "relaxed_in": "r²SCAN", "starting_structure": "a calculated one from the Alexandria database"}, "ground_state": {"method": "r²SCAN", "program": "dft", "energy_above_hull_meV_per_atom": 68, "band_gap_eV": 0.07, "band_gap_with_spin_orbit_eV": 0.0, "magnetic_order": "none"}, "notes_on_the_results": {"notes": ["With 1% less and more volume (steps of 0.01 in ln V), and the shape and atoms relaxed, the pressure changes by +0.90 and −0.87 GPa, which is a bulk modulus of 88.2 GPa. Each 1% of volume changes a by 0.33%, b by 0.34% and c by 0.33%, and the angles too.", "The r²SCAN gap falls under 0.05 eV, which counts as none, when squeezed, so no slope is given. From the squeezed cell to the stretched one, the conduction bands begin 0.039, 0.070 and 0.101 eV above the top of the valence bands.", "Spin–orbit coupling closes the gap in r²SCAN, so these values, which leave it out, may be far off."]}, "run_times": {"this_property": ["r²SCAN relaxation in a fixed cell, 7 runs (12 atoms, 288 k-points): from 6 s (1 step) to 32 s (3 steps) on 16 vCPUs, summing to 2.2 min.", "r²SCAN single point with band energies, 3 runs (12 atoms): from 8 s (192 k-points, bands at 222 k-points) to 23 s (100 k-points, bands at 150 k-points) on 16 vCPUs, summing to 50 s.", "Together these used 48 vCPU-minutes."]}}